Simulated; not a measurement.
{"formula": "W3Te2Se4", "space_group": "P3m1", "property": "refractive index and optical absorption", "method": {"name": "r²SCAN with spin–orbit coupling, by independent particles, with the shift that would give HSE06's gap without the coupling, and without excitons, local fields or phonons", "program": "dft", "known_error": "In our tests it missed 15 measured gaps of compounds of Tl, Pb or Bi by 0.4 eV on average, mostly too low, and eight refractive indices were 4% too high."}, "notes": ["Each transition is smeared by 0.1 eV, which limits how well an onset is placed.", "Local fields would lower the index and the absorption most for light polarised perpendicular to its layers. In our tests on four layered semiconductors, that index less the one within the layers was 0.2 to 0.6 too high, so a large birefringence may be half the real one, and a small one many times too small or of the wrong sign.", "The onsets share the error of HSE06's gap. In our tests on 150 semiconductors to which it gave 1 to 4 eV, HSE06 missed the measured gap by 0.3 eV on average, and was up to about 1 eV too narrow in ionic ones.", "The remaining notes are on the crystal's structure and ground state.", "Without spin–orbit coupling, a narrow gap in r²SCAN+rVV10 of a compound of Sb, Te, Hg or Tl can be too wide as well as too narrow.", "With spin–orbit coupling a gap in r²SCAN+rVV10 is usually too narrow, so it needn't be nearer the real one than the gap without."], "caution": "Some of these results are doubtful; see the notes after them.", "values": {"refractive_index_at_long_wavelengths": 3.57, "electronic_permittivity": 12.7, "refractive_index_at_589_nm": 4.19, "refractive_index_at_589_nm_by_polarisation": {"across c": 4.57, "along c": 3.34}, "birefringence_at_long_wavelengths": 0.793, "birefringence_at_589_nm": 1.23, "abbe_number": null, "onset_of_direct_absorption_at_1_per_μm_eV": 1.38, "onset_above_band_gap_eV": 0.54, "onset_of_direct_absorption_at_10_per_μm_eV": 1.85, "direct_absorption_at_589_nm_per_μm": 17, "efficiency_of_an_ideal_solar_cell_0.5_μm_thick_by_direct_absorption_percent": 17.4}, "structure": {"cell": {"a": 3.373, "c": 20.928}, "sites": [["W", "1a", 0, 0, 0], ["W", "1a", 0, 0, 0.3598], ["W", "1b", "1/3", "2/3", 0.6708], ["Te", "1b", "1/3", "2/3", 0.0892], ["Te", "1b", "1/3", "2/3", 0.9108], ["Se", "1a", 0, 0, 0.5925], ["Se", "1a", 0, 0, 0.7492], ["Se", "1b", "1/3", "2/3", 0.2814], ["Se", "1b", "1/3", "2/3", 0.4381]], "relaxed_in": "r²SCAN+rVV10", "starting_structure": "a calculated one from the Alexandria database"}, "ground_state": {"method": "r²SCAN+rVV10", "program": "dft", "energy_above_hull_meV_per_atom": 50, "magnetic_order": "none"}, "notes_on_the_results": {"notes": ["Every transition is moved up by 0.31 eV, which without the coupling would make the least direct gap 1.09 eV, as in HSE06. The coupling narrows r²SCAN's least direct gap by 0.25 eV, to 0.53 eV, which the shift makes 0.84 eV. It narrows r²SCAN's band gap by 0.25 eV, and the same change turns the 1.09 eV in HSE06 into 0.84 eV.", "Direct absorption that is under 1 per μm, but can still matter in a thick piece, begins at the least direct gap of 0.84 eV.", "Some polarisation reaches 1 per μm at 1.36 eV, and at 1.70 eV all of them do, a spread of 0.33 eV. By axis, it is first reached at 1.36 eV across c and 1.70 eV along c.", "Up to 8 eV, the mean ε₂, smoothed by 0.1 eV, has peaks of 13 at 3.0 eV and 13 at 5.1 eV.", "Light of 589 nm lies above the direct gap, so the index there is the real part of a complex one, which we haven't tested and which can change fast with the wavelength. The mean index rises by 0.0915 from 656 to 486 nm, for an Abbe number of 34.8, which doesn't count, since the crystal absorbs at or near those wavelengths.", "Sunlight (AM1.5G) offers 52.6 mA/cm² above the band gap of 0.84 eV, of which a film 500 nm thick on a mirror, with no reflection at its front, absorbs 34.8. With only the radiative loss of a perfect absorber with that gap, a film's efficiency would be 17.4%.", "Without the coupling, by the same functional and shift, absorption would reach 1 per μm at 1.61 eV, which is 0.52 eV above its band gap of 1.09 eV; the spread between polarisations would be 0.41 eV; at 589 nm the absorption would be 16 per μm and the index 4.15; a film's efficiency would be 19.1%."]}, "run_times": {"this_property": ["r²SCAN single point, 2 runs (9 atoms): 13 s (98 k-points) and 19 s (242 k-points) on 4 vCPUs (AMD EPYC).", "r²SCAN single point with band energies, 2 runs (9 atoms, 144 k-points): 17 s (bands at 20 k-points) and 39 s (bands at 101 k-points) on 4 vCPUs (AMD EPYC).", "HSE06 single point with band energies (9 atoms, 144 k-points, bands at 4 k-points): 69 s on 16 vCPUs (AMD EPYC).", "r²SCAN+SOC single point with band energies (9 atoms, 144 k-points, with a search for the band edges over many further k-points): 31 s on 16 vCPUs (AMD EPYC).", "r²SCAN+SOC single point with independent-particle optics (9 atoms, 225 k-points, 6,075-point k-mesh for the optics, 246 bands): 11 min on 16 vCPUs (AMD EPYC).", "r²SCAN single point with independent-particle optics (9 atoms, 225 k-points, 6,075-point k-mesh for the optics, 123 bands): 81 s on 16 vCPUs (AMD EPYC).", "r²SCAN single point with independent-particle optics (9 atoms, 225 k-points, 123 bands, k·p interpolation between the k-points): 79 s on 4 vCPUs (AMD EPYC).", "Together these used 3.8 vCPU-hours."]}}